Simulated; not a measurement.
{"formula": "BaLu2Si3O10", "space_group": "P2_1/m", "property": "elastic stiffness", "method": {"name": "r²SCAN, from the stresses under strains of about 1% with the atoms relaxed, at 0 K", "program": "dft", "known_error": "In our tests of r²SCAN on semiconductors and insulators without moments, the bulk modulus was typically 6% from the measured one (167 crystals), and the shear modulus 4%, mostly too high (57)."}, "notes": ["The constants are the independent ones, in Voigt's notation, with x along a and y in the plane of a and b.", "The first three moduli are a polycrystal's, as Hill's means of Reuss's and Voigt's bounds, and they give the sound speeds and the Debye temperature. The hydrostatic bulk modulus is a single crystal's, in the limit of zero pressure. The minimum conductivity is Cahill's estimate of what vibrations alone would carry in the same solid fully disordered, at high temperature, and isn't the crystal's.", "An elastically stable crystal can still have unstable vibrations.", "The remaining notes are on the crystal's structure and ground state.", "The gap in r²SCAN is typically 20 to 30% too narrow, by our tests."], "values": {"bulk_modulus_GPa": 109, "shear_modulus_GPa": 49.8, "young_modulus_GPa": 130, "poisson_ratio": 0.3, "elastically_stable": true, "elastic_constants_GPa": {"C11": 178, "C12": 75.2, "C13": 78.8, "C22": 151, "C23": 62.8, "C33": 236, "C44": 35.5, "C55": 60.7, "C66": 62.9, "C15": -15.0, "C25": 9.0, "C35": -27.0, "C46": 21.1}, "density_g_per_cm3": 5.75, "hydrostatic_bulk_modulus_GPa": 107, "bulk_modulus_bounds_GPa": [107, 111], "shear_modulus_bounds_GPa": [44.6, 55.1], "universal_anisotropy_index": 1.2, "bulk_over_shear_modulus": 2.18, "young_moduli_along_x_y_z_GPa": [127, 109, 184], "linear_compressibilities_along_x_y_z_per_TPa": [2.96, 4.14, 2.27], "longitudinal_sound_speed_km_per_s": 5.52, "transverse_sound_speed_km_per_s": 2.95, "mean_sound_speed_km_per_s": 3.29, "debye_temperature_K": 414, "minimum_lattice_thermal_conductivity_W_per_m_K": 1.1}, "structure": {"cell": {"a": 5.363, "b": 12.13, "c": 6.787, "beta": 106.75}, "sites": [["Ba", "2e", 0.2403, 0.25, 0.4811], ["Lu", "4f", 0.1541, 0.6004, 0.1812], ["Si", "2e", 0.421, 0.25, 0.0127], ["Si", "4f", 0.3043, 0.5588, 0.7122], ["O", "2e", 0.1242, 0.25, 0.8644], ["O", "2e", 0.6366, 0.25, 0.8889], ["O", "4f", 0.1035, 0.5474, 0.8535], ["O", "4f", 0.1579, 0.6192, 0.4984], ["O", "4f", 0.4415, 0.0566, 0.6929], ["O", "4f", 0.4538, 0.1427, 0.1637]], "relaxed_in": "r²SCAN", "starting_structure": "a calculated one from the Materials Project"}, "ground_state": {"method": "r²SCAN", "program": "dft", "energy_above_hull_meV_per_atom": 0, "magnetic_order": "none"}, "run_times": {"this_property": ["r²SCAN relaxation in a fixed cell for the elastic constants, 9 runs (32 atoms, 48 k-points): from 20 s (3 steps) to 43 s (6 steps) on 16 vCPUs (AMD EPYC), summing to 4.8 min."]}}